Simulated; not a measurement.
{"formula": "Zr4Pd2O", "space_group": "Fd-3m", "property": "shifts of the vibrations at Γ with pressure", "method": {"name": "harmonic modes at Γ, from force constants by displacements in r²SCAN, in cells with 2% less and more volume, with the shape and atoms relaxed, in the same magnetic order", "program": "The DFT code, with our own scripts for the modes and their slopes", "known_error": "In our only test on a metal, Sb, the slope was nearly twice the measured one, while in 14 insulators without moments, half of 62 measured slopes, all under 10 cm⁻¹ per GPa, were met within 0.4."}, "notes": ["A Grüneisen parameter is −d ln ν/d ln V, and a slope is that times the frequency over the bulk modulus, both at zero pressure and 0 K.", "A line whose frequency is imaginary or zero is given no shift.", "In our tests, two codes' Grüneisen parameters differed by up to 0.15 for lines above 170 cm⁻¹, and mostly by up to 0.4 for those from 90 to 150, and none under 90 was compared. For a line near 90 cm⁻¹ that pressure softens fast, they were −5.9 and −4.4.", "A negative frequency is an imaginary one.", "The k-points can move a metal's low modes far: in our tests a denser mesh raised one by half in one metal, and made a large imaginary one real in another."], "caution": "Some of these results are doubtful; see the notes after them.", "structure": {"origin_choice": 2, "cell": {"a": 12.502}, "sites": [["Zr", "16c", 0, 0, 0], ["Zr", "48f", 0.4435, 0.125, 0.125], ["Pd", "32e", 0.2156, 0.2156, 0.2156], ["O", "16d", 0.5, 0.5, 0.5]], "relaxed_in": "r²SCAN", "starting_structure": "a measured one from the Crystallography Open Database"}, "values": {"highest_mode_slope_cm-1_per_GPa": null, "highest_mode_gruneisen_parameter": null, "least_gruneisen_parameter_of_modes_from_50_cm-1": null, "modes": [{"frequency_cm-1": -64, "symmetry": "Eu", "allowed_in": "neither Raman nor infrared", "gruneisen_parameter": null, "slope_cm-1_per_GPa": null, "kinetic_energy_and_motion": "Pd 56%, Zr 44%"}, {"frequency_cm-1": -46, "symmetry": "T1u", "allowed_in": "infrared", "gruneisen_parameter": null, "slope_cm-1_per_GPa": null, "kinetic_energy_and_motion": "Pd 78%, Zr 22%"}, {"frequency_cm-1": -42, "symmetry": "T2g", "allowed_in": "Raman", "gruneisen_parameter": null, "slope_cm-1_per_GPa": null, "kinetic_energy_and_motion": "Pd 85%"}, {"frequency_cm-1": 62, "symmetry": "A2u", "allowed_in": "neither Raman nor infrared", "gruneisen_parameter": null, "slope_cm-1_per_GPa": null, "kinetic_energy_and_motion": "Pd 86%"}, {"frequency_cm-1": 87, "symmetry": "T1u", "allowed_in": "infrared", "gruneisen_parameter": null, "slope_cm-1_per_GPa": null, "kinetic_energy_and_motion": "Zr 61%, Pd 38%"}, {"frequency_cm-1": 87, "symmetry": "T2u", "allowed_in": "neither Raman nor infrared", "gruneisen_parameter": null, "slope_cm-1_per_GPa": null, "kinetic_energy_and_motion": "Pd 81%, Zr 19%"}, {"frequency_cm-1": 91, "symmetry": "T1g", "allowed_in": "neither Raman nor infrared", "gruneisen_parameter": null, "slope_cm-1_per_GPa": null, "kinetic_energy_and_motion": "Pd 69%, Zr 31%"}, {"frequency_cm-1": 99, "symmetry": "Eg", "allowed_in": "Raman", "gruneisen_parameter": null, "slope_cm-1_per_GPa": null, "kinetic_energy_and_motion": "Zr 87%"}, {"frequency_cm-1": 101, "symmetry": "Eu", "allowed_in": "neither Raman nor infrared", "gruneisen_parameter": null, "slope_cm-1_per_GPa": null, "kinetic_energy_and_motion": "Zr 77%, Pd 22%"}, {"frequency_cm-1": 108, "symmetry": "T2g", "allowed_in": "Raman", "gruneisen_parameter": null, "slope_cm-1_per_GPa": null, "kinetic_energy_and_motion": "Pd 69%, Zr 31%"}, {"frequency_cm-1": 114, "symmetry": "A1g", "allowed_in": "Raman", "gruneisen_parameter": null, "slope_cm-1_per_GPa": null, "kinetic_energy_and_motion": "Pd 92%"}, {"frequency_cm-1": 114, "symmetry": "T2u", "allowed_in": "neither Raman nor infrared", "gruneisen_parameter": null, "slope_cm-1_per_GPa": null, "kinetic_energy_and_motion": "Zr 97%"}, {"frequency_cm-1": 117, "symmetry": "T2g", "allowed_in": "Raman", "gruneisen_parameter": null, "slope_cm-1_per_GPa": null, "kinetic_energy_and_motion": "Zr 72%, Pd 28%"}, {"frequency_cm-1": 119, "symmetry": "Eg", "allowed_in": "Raman", "gruneisen_parameter": null, "slope_cm-1_per_GPa": null, "kinetic_energy_and_motion": "Pd 87%"}, {"frequency_cm-1": 132, "symmetry": "T1g", "allowed_in": "neither Raman nor infrared", "gruneisen_parameter": null, "slope_cm-1_per_GPa": null, "kinetic_energy_and_motion": "Zr 100%"}, {"frequency_cm-1": 151, "symmetry": "T1u", "allowed_in": "infrared", "gruneisen_parameter": null, "slope_cm-1_per_GPa": null, "kinetic_energy_and_motion": "Zr 97%"}, {"frequency_cm-1": 157, "symmetry": "T1g", "allowed_in": "neither Raman nor infrared", "gruneisen_parameter": null, "slope_cm-1_per_GPa": null, "kinetic_energy_and_motion": "Zr 69%, Pd 31%"}, {"frequency_cm-1": 168, "symmetry": "T2u", "allowed_in": "neither Raman nor infrared", "gruneisen_parameter": null, "slope_cm-1_per_GPa": null, "kinetic_energy_and_motion": "Zr 94%"}, {"frequency_cm-1": 182, "symmetry": "T1u", "allowed_in": "infrared", "gruneisen_parameter": null, "slope_cm-1_per_GPa": null, "kinetic_energy_and_motion": "Zr 67%, Pd 33%"}, {"frequency_cm-1": 187, "symmetry": "A2u", "allowed_in": "neither Raman nor infrared", "gruneisen_parameter": null, "slope_cm-1_per_GPa": null, "kinetic_energy_and_motion": "Zr 88%"}, {"frequency_cm-1": 188, "symmetry": "Eu", "allowed_in": "neither Raman nor infrared", "gruneisen_parameter": null, "slope_cm-1_per_GPa": null, "kinetic_energy_and_motion": "Zr 78%, Pd 22%"}, {"frequency_cm-1": 191, "symmetry": "T1u", "allowed_in": "infrared", "gruneisen_parameter": null, "slope_cm-1_per_GPa": null, "kinetic_energy_and_motion": "Zr 92%"}, {"frequency_cm-1": 191, "symmetry": "A1g", "allowed_in": "Raman", "gruneisen_parameter": null, "slope_cm-1_per_GPa": null, "kinetic_energy_and_motion": "Zr 92%"}, {"frequency_cm-1": 194, "symmetry": "A2u", "allowed_in": "neither Raman nor infrared", "gruneisen_parameter": null, "slope_cm-1_per_GPa": null, "kinetic_energy_and_motion": "Zr 98%"}, {"frequency_cm-1": 195, "symmetry": "T2g", "allowed_in": "Raman", "gruneisen_parameter": null, "slope_cm-1_per_GPa": null, "kinetic_energy_and_motion": "Zr 83%, Pd 17%"}, {"frequency_cm-1": 196, "symmetry": "T1u", "allowed_in": "infrared", "gruneisen_parameter": null, "slope_cm-1_per_GPa": null, "kinetic_energy_and_motion": "Zr 91%"}, {"frequency_cm-1": 200, "symmetry": "T2u", "allowed_in": "neither Raman nor infrared", "gruneisen_parameter": null, "slope_cm-1_per_GPa": null, "kinetic_energy_and_motion": "Zr 87%"}, {"frequency_cm-1": 217, "symmetry": "T2g", "allowed_in": "Raman", "gruneisen_parameter": null, "slope_cm-1_per_GPa": null, "kinetic_energy_and_motion": "Zr 99%"}, {"frequency_cm-1": 360, "symmetry": "T1u", "allowed_in": "infrared", "gruneisen_parameter": null, "slope_cm-1_per_GPa": null, "kinetic_energy_and_motion": "O 98%; stretches Zr–O"}, {"frequency_cm-1": 362, "symmetry": "A2u", "allowed_in": "neither Raman nor infrared", "gruneisen_parameter": null, "slope_cm-1_per_GPa": null, "kinetic_energy_and_motion": "O 100%; stretches Zr–O"}, {"frequency_cm-1": 362, "symmetry": "T2u", "allowed_in": "neither Raman nor infrared", "gruneisen_parameter": null, "slope_cm-1_per_GPa": null, "kinetic_energy_and_motion": "O 96%; stretches Zr–O"}, {"frequency_cm-1": 366, "symmetry": "T1u", "allowed_in": "infrared", "gruneisen_parameter": null, "slope_cm-1_per_GPa": null, "kinetic_energy_and_motion": "O 93%; stretches Zr–O"}, {"frequency_cm-1": 371, "symmetry": "Eu", "allowed_in": "neither Raman nor infrared", "gruneisen_parameter": null, "slope_cm-1_per_GPa": null, "kinetic_energy_and_motion": "O 98%; stretches Zr–O"}], "bulk_modulus_GPa": 156}, "ground_state": {"method": "r²SCAN", "program": "dft", "energy_above_hull_meV_per_atom": 3, "magnetic_order": "ferromagnetic", "kind_of_order_is_decided_in_this_method": false}, "notes_on_the_results": {"notes": ["In frozen waves, with the same functional and other k-points, the mode nearest to the one at 64i cm⁻¹ lies at 51i, so that frequency is doubtful.", "In frozen waves, with the same functional and other k-points, the mode nearest to the one at 62 cm⁻¹ lies at 46, so that frequency is doubtful.", "If it's really a metal, free electrons largely hide the infrared lines.", "An imaginary frequency means that in r²SCAN the crystal would distort along that vibration. Moving the atoms along the vibration at 64i cm⁻¹ would lower the space group to I-4m2 or I4_122, or further, depending on how its components are combined.", "No shift counts as a value, since the structure is unstable as calculated.", "Its harmonic spectrum, by frozen waves, has a mode of 69i cm⁻¹ at L, so the crystal may distort at 0 K, and all of this is for the undistorted structure. r²SCAN can invent an imaginary mode in a magnetic metal: in our test it gave a stable ferromagnet (hcp Co) a large one, in two programs.", "The remaining notes are on the crystal's structure and ground state.", "The magnetic order is undecided, since the lowest states are too close to rank with confidence. DFT often gives a metal weak moments that the real one lacks, so this one's may not be real."]}, "run_times": {"this_property": ["r²SCAN relaxation in a fixed cell, 3 runs (28 atoms, 6×6×6 k-mesh, spin-polarised): from 48 s (3 steps) to 70 s (4 steps) on 16 vCPUs (AMD EPYC), summing to 2.8 min.", "r²SCAN finite-difference Γ-point phonons with their ground state, 3 runs (28 atoms, 6×6×6 k-mesh, spin-polarised): 32 to 37 min each on 16 vCPUs (AMD EPYC), summing to 1.7 h.", "Together these used 28 vCPU-hours."]}}